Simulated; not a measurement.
{"formula": "RbH2PO4", "space_group": "I-42d", "property": "relaxed structure and ground state", "method": {"name": "vdW-DF-cx", "program": "VASP 6.6.1", "in_general": "The crystal is relaxed with density functional theory in VASP, a plane-wave PAW code, using vdW-DF-cx, a nonlocal van der Waals functional, with spin. DFT starts from a learned potential's guess (PET-MAD or PET-OMat) where that lies near the starting structure, and from the starting structure too where the guess goes far. A few collinear magnetic orders are tried wherever a moment survives, and the relaxation keeps the starting symmetry unless such an order lowers it. All this is at 0 K, for perfectly ordered crystals, without zero-point energy, spin–orbit coupling or a Hubbard U. VASP gives the energies, forces and stresses, and our own optimiser moves the atoms and the cell, with the stress corrected for the finite cutoff.", "caveats": ["In the real crystal, the H of each of the shortest hydrogen bonds lies in one of two places at random. Here it lies midway between them."]}, "values": {"volume_Å3_per_atom": 13.02, "density_g_per_cm3": 2.91, "formation_energy_eV_per_atom": -1.879, "band_gap_eV": 5.73, "least_direct_gap_eV": 5.78, "magnetic_order": "none"}, "structure": {"cell": {"a": 7.58, "c": 7.253}, "sites": [["Rb", "4a", 0, 0, 0], ["H", "8d", 0.3625, 0.25, 0.125], ["P", "4b", 0, 0, 0.5], ["O", "16e", 0.0905, 0.6425, 0.872]], "relaxed_in": "vdW-DF-cx", "starting_structure": "a calculated one from the Materials Project", "before_relaxation": {"space_group": "I-42d", "cell": {"a": 7.63, "c": 7.481}, "sites": [["Rb", "4a", 0, 0, 0], ["H", "8d", 0.3651, 0.25, 0.125], ["P", "4b", 0, 0, 0.5], ["O", "16e", 0.0918, 0.6406, 0.8681]]}}, "notes_on_the_results": {"notes": ["Relaxed RbH₂PO₄: space group I-42d, 16 atoms in the primitive cell, 13.02 Å³ per atom, 2.91 g/cm³", "Neighbours: Rb has 8 O (4 at 2.95 and 4 at 3.03 Å). H has 2 O at 1.21 Å (176° apart). P has 4 O at 1.56 Å. O has 1 H at 1.21 Å, 1 P at 1.56 Å and 2 Rb at 2.95 and 3.03 Å.", "Formation energy: −1.879 eV per atom, from bcc Rb (space group Im-3m), H₂ molecules, black P (space group Cmce; measured enthalpies start from red P or else from white P, which lies higher) and O₂ molecules.", "Magnetism: no moments survive from a start with parallel spins.", "Band gap (vdW-DF-cx): 5.73 eV, indirect, from a point near k = (0.31, 0.31, 0) to Γ. The least direct gap is 5.78 eV, at Γ. Here k is in the reciprocal axes of the conventional cell."]}, "run_times": {"this_calculation": ["The learned potential PET-MAD, first guess at the structure, which DFT may not use (16 atoms): 11 s on 4 vCPUs (AMD EPYC).", "VASP, vdW-DF-cx single point, 2 runs (16 atoms): 49 s (3×3×3 k-mesh, spin-polarised, light settings) and 54 s (5×5×5 k-mesh) on 32 vCPUs (AMD EPYC).", "The learned potential PET-OMat, finite-difference Hessian to precondition DFT's relaxation (16 atoms): 13 s on 4 vCPUs (Intel Xeon).", "VASP, vdW-DF-cx relaxation (16 atoms, 3×3×3 k-mesh, 3 steps): 57 s on 32 vCPUs (Intel Xeon).", "VASP, vdW-DF-cx single point with band energies (16 atoms, 45 k-points, bands at 47 k-points): 58 s on 32 vCPUs (Intel Xeon).", "Together these used 2.0 vCPU-hours."]}}